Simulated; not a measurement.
{"formula": "Cu6Sn5", "space_group": "C2/c", "property": "relaxed structure and ground state", "method": {"name": "r²SCAN+rVV10", "program": "dft", "spin_orbit_shift_from": {"band gap": "r²SCAN+rVV10+SOC", "formation energy": "r²SCAN+rVV10+SOC"}, "in_general": "The crystal is relaxed with density functional theory in a plane-wave PAW code, using r²SCAN+rVV10, with spin. That is r²SCAN, a meta-GGA functional, with the nonlocal rVV10 term for dispersion forces. DFT starts from a learned potential's guess (PET-MAD or PET-OMat) where that lies near the starting structure, and from the starting structure too where the guess goes far. A few collinear magnetic orders are tried wherever a moment survives, and the relaxation keeps the starting symmetry unless such an order lowers it. All this is at 0 K, for perfectly ordered crystals, without zero-point energy, spin–orbit coupling or a Hubbard U."}, "values": {"volume_Å3_per_atom": 17.4, "density_g_per_cm3": 8.46, "formation_energy_eV_per_atom": -0.007, "cohesive_energy_eV_per_atom": 3.84, "band_gap_eV": 0.0, "formation_energy_with_spin_orbit_eV_per_atom": -0.004, "band_gap_with_spin_orbit_eV": 0.0, "magnetic_order": "none"}, "structure": {"cell": {"a": 10.932, "b": 7.24, "c": 9.783, "beta": 98.59}, "sites": [["Cu", "4a", 0, 0, 0], ["Cu", "4e", 0, 0.1611, 0.25], ["Cu", "8f", 0.1014, 0.4744, 0.2034], ["Cu", "8f", 0.1937, 0.0044, 0.8912], ["Sn", "4e", 0, 0.8006, 0.25], ["Sn", "8f", 0.1081, 0.3374, 0.4708], ["Sn", "8f", 0.2138, 0.1555, 0.1428]], "relaxed_in": "r²SCAN+rVV10", "starting_structure": "a measured one from the Crystallography Open Database", "before_relaxation": {"space_group": "C2/c", "cell": {"a": 11.036, "b": 7.288, "c": 9.841, "beta": 98.81}, "sites": [["Cu", "4a", 0, 0, 0], ["Cu", "4e", 0, 0.1667, 0.25], ["Cu", "8f", 0.1, 0.4862, 0.2], ["Cu", "8f", 0.1959, 0.0069, 0.8917], ["Sn", "4e", 0, 0.8057, 0.25], ["Sn", "8f", 0.1083, 0.3472, 0.4666], ["Sn", "8f", 0.2116, 0.1667, 0.1442]]}}, "measured": ["Measured at an unlisted temperature: a = 11.036 Å, b = 7.288 Å, c = 9.841 Å and β = 98.81° (Larsson et al., Acta Crystallographica B, 1994; COD 2101211). The relaxed volume is 2.1% smaller. In the measured cell, the relaxed fractional coordinates put every atom within 0.10 Å of its measured place."], "notes_on_the_results": {"notes": ["Relaxed Cu₆Sn₅: space group C2/c, 22 atoms in the primitive cell, 17.40 Å³ per atom, 8.46 g/cm³", "Neighbours: Cu1 has 4 Cu (2 at 2.51 and 2 at 2.71 Å) and 6 Sn (2 at 2.75, 2 at 2.78 and 2 at 2.84 Å). Cu2 has 6 Cu (2 at 2.59, 2 at 2.64 and 2 at 2.71 Å) and 5 Sn (1 at 2.61, 2 at 2.63 and 2 at 2.70 Å). Cu3 and Cu4 have 3 Cu at 2.51 to 2.64 Å and 6 Sn at 2.66 to 2.82 Å. Sn1 has 7 Cu at 2.61 to 2.84 Å and 4 Sn (2 at 3.29 and 2 at 3.32 Å). Sn2 and Sn3 have 7 Cu at 2.63 to 2.82 Å and 3 Sn at 3.29 to 3.32 Å.", "Formation energy: −0.007 eV per atom, from fcc Cu (space group Fm-3m) and grey Sn (space group Fd-3m).", "Magnetism: no moments. No lower state came from starting with parallel spins.", "Band gap (r²SCAN+rVV10): none, so it is a metal. The density of states at the Fermi level, averaged over about 0.1 eV, is 0.30 per eV per atom.", "In r²SCAN+rVV10 it is a metal with spin–orbit coupling and without it. The coupling hardly changes the density of states at the Fermi level.", "In r²SCAN+rVV10 the coupling raises the formation energy by 0.003 eV per atom, to −0.004."]}, "run_times": {"this_calculation": ["The learned potential PET-MAD, first guess at the structure, which DFT may not use (22 atoms): 21 s on 4 vCPUs (Intel Xeon).", "r²SCAN+rVV10 single point, 5 runs (22 atoms): from 11 s (96 k-points, light settings) to 21 s (96 k-points, spin-polarised, light settings) on 16 vCPUs, summing to 78 s.", "r²SCAN+rVV10 relaxation, 2 runs (22 atoms): 19 s (100 k-points, 5 steps) and 2.2 min (256 k-points, 4 steps) on 16 vCPUs (AMD EPYC).", "r²SCAN+rVV10 single point with band energies (22 atoms, 120 k-points, bands at 179 k-points): 2.1 min on 16 vCPUs (Intel Xeon).", "r²SCAN+rVV10 single point with density of states (22 atoms, 48 k-points, 384-point k-mesh for the density of states): 20 s on 16 vCPUs (AMD EPYC).", "r²SCAN+rVV10+SOC single point with density of states (22 atoms, 48 k-points, 384-point k-mesh for the density of states): 77 s on 16 vCPUs (AMD EPYC).", "Together these used 2.0 vCPU-hours."]}}